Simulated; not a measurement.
{"formula": "Cs3Bi", "space_group": "Fm-3m", "property": "phonon spectrum", "method": {"name": "harmonic phonons by finite displacements in r²SCAN+rVV10", "program": "Our DFT code for the forces and phonopy 4.13 for the interpolation, with our own scripts for the force constants and sums", "known_error": "In our tests of r²SCAN, 11 of 136 crystals with a measured structure had an imaginary mode, and in 7 crystals whose lowest mode was at 20i to 73i cm⁻¹, VASP's lay within 9 cm⁻¹ of it."}, "notes": ["The force constants are from frozen waves at 8 distinct wavevectors, on a superlattice that is at least 26 Å across.", "The LO–TO splitting is from Born charges and ε∞ found by perturbation theory in our DFT code with r²SCAN.", "The optical frequencies at Γ are without the shift of the longitudinal modes.", "The zone's boundary is listed only where a wave doubles the cell.", "The dispersion's lines are in the reciprocal axes of the conventional cell, and run from Γ up to the wave that doubles the primitive cell. A point with * is interpolated, which is least sure for the lowest branches, and can make a real mode imaginary. At ζ = 0 the longitudinal modes have their shift for that direction.", "A negative frequency is an imaginary one.", "The vibrations are calculated without spin–orbit coupling, which can shift them with such heavy atoms.", "The remaining notes are on the crystal's structure and ground state.", "Without spin–orbit coupling, the gap in r²SCAN+rVV10 of a compound of Pb, Bi or Po can be far wider than the real one, as it is in PbTe and Bi₂Te₃.", "With spin–orbit coupling a gap in r²SCAN+rVV10 is usually too narrow, so it needn't be nearer the real one than the gap without."], "caution": "Some of these results are doubtful; see the notes after them.", "values": {"has_imaginary_modes": true, "most_imaginary_frequency_cm-1": -16, "most_imaginary_at": "X", "highest_frequency_cm-1": 74, "optical_frequencies_at_gamma_cm-1": [40, 40, 40, 59, 59, 59, 67, 67, 67], "highest_longitudinal_frequency_at_gamma_cm-1": 74, "frequencies_at_zone_boundary_cm-1": {"X": [-16, -16, 36, 44, 44, 45, 51, 51, 59, 64, 72, 72], "L": [23, 23, 29, 29, 29, 53, 57, 64, 64, 65, 65, 68]}, "dispersion_cm-1": {"(ζ, 0, 0)": {"ζ = 0": [0, 0, 0, 40, 40, 53, 59, 59, 59, 67, 67, 74], "ζ = 1/4*": [13, 13, 15, 34, 34, 53, 57, 62, 62, 65, 65, 74], "ζ = 1/2": [22, 22, 26, 26, 26, 53, 54, 62, 62, 67, 67, 72], "ζ = 3/4*": [-7, -7, 34, 37, 37, 47, 56, 56, 56, 68, 71, 71], "ζ = 1": [-16, -16, 36, 44, 44, 45, 51, 51, 59, 64, 72, 72]}, "(ζ, ζ, 0)": {"ζ = 0": [0, 0, 0, 40, 40, 53, 59, 59, 59, 67, 67, 74], "ζ = 1/4*": [6, 19, 27, 30, 41, 43, 58, 62, 64, 64, 67, 73], "ζ = 1/2": [-5, 16, 31, 38, 43, 47, 55, 58, 59, 63, 69, 72], "ζ = 3/4*": [-13, 19, 24, 44, 45, 46, 52, 56, 59, 65, 70, 71], "ζ = 1": [-16, -16, 36, 44, 44, 45, 51, 51, 59, 64, 72, 72]}, "(ζ, ζ, ζ)": {"ζ = 0": [0, 0, 0, 40, 40, 53, 59, 59, 59, 67, 67, 74], "ζ = 1/8*": [8, 8, 18, 38, 38, 46, 59, 59, 62, 66, 66, 74], "ζ = 1/4": [14, 14, 34, 35, 35, 38, 61, 61, 62, 66, 66, 72], "ζ = 3/8*": [20, 20, 31, 32, 32, 49, 56, 63, 63, 66, 66, 70], "ζ = 1/2": [23, 23, 29, 29, 29, 53, 57, 64, 64, 65, 65, 68]}}, "density_of_states": {"bin_width_cm-1": 5, "percent_of_modes": [1, 2, 4, 6, 5, 5, 4, 5, 7, 6, 8, 12, 9, 14, 9], "percent_imaginary": 2.2}, "mean_frequency_cm-1": null, "zero_point_energy_meV_per_atom": null, "vibrational_entropy_J_per_K_mol_atoms": null, "isochoric_heat_capacity_J_per_K_mol_atoms": null}, "structure": {"cell": {"a": 9.218}, "sites": [["Cs", "4a", 0, 0, 0], ["Cs", "8c", 0.25, 0.25, 0.25], ["Bi", "4b", 0.5, 0.5, 0.5]], "relaxed_in": "r²SCAN+rVV10", "starting_structure": "a calculated one from the Materials Project"}, "ground_state": {"method": "r²SCAN+rVV10", "program": "our DFT code", "energy_above_hull_meV_per_atom": 0, "magnetic_order": "none"}, "notes_on_the_results": {"notes": ["There are imaginary modes at 2 of the 8 wavevectors that were calculated. The lowest calculated mode is 16i cm⁻¹ at X. It has 76% of its kinetic energy on Cs and 24% on Bi, and moves the atoms mostly across the wavevector. Cs moves furthest. So the crystal would probably distort at 0 K, unless zero-point motion prevents it. Heat can make such a structure stable, which harmonic phonons can't show.", "The sums over the modes don't count as values, since they need every mode to be real. With every imaginary mode, which is 2.2% of all, taken as a real one of the same size, the sums over the zone give a mean frequency of 46 cm⁻¹, a zero-point energy of 8.6 meV per atom, and at 298 K an entropy of 66.0 and a heat capacity of 24.8 J/(K·mol of atoms).", "The remaining notes are on the crystal's structure and ground state.", "Learned potentials relaxed some other structures of this formula and put them higher, and DFT didn't calculate them, so one may still be lower."]}, "run_times": {"this_property": ["Our DFT code, r²SCAN+rVV10 single point (4 atoms, 8×8×8 k-mesh): 9 s on 4 vCPUs (AMD EPYC).", "Our DFT code, r²SCAN+rVV10 single point, 17 runs: from 17 s (4 atoms, 8×8×8 k-mesh) to 66 s (16 atoms, 128 k-points) on 16 vCPUs (AMD EPYC), summing to 12 min.", "Our DFT code, r²SCAN DFPT permittivity and Born charges with their ground state (4 atoms, 5×5×5 k-mesh, further k-points of its own for the field's response): 25 s on 4 vCPUs (AMD EPYC 9R45).", "phonopy, phonon spectrum and thermal properties from given force constants (4 atoms): 1 s on 4 vCPUs (AMD EPYC).", "phonopy, phonon density of states from given force constants (4 atoms): 2 s on 4 vCPUs (AMD EPYC).", "phonopy, phonon dispersion from given force constants (4 atoms): 2 s on 4 vCPUs (AMD EPYC).", "Together these used 3.2 vCPU-hours."]}}